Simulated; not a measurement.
{"formula": "Zr2Ga3Al3", "space_group": "Pmmm", "property": "relaxed structure and formation energy", "method": {"name": "r²SCAN", "program": "dft", "known_error": "On alloys and other crystals with few anions or none in our tests, it missed measured formation enthalpies by 0.05 eV per atom and volumes by 1.5% on average. Its competing phases and elements may have used any of our builds. Put on one zero, their energies agreed within 0.13 meV per atom in nine of ten, but about one magnetic run in fifty ended in another state."}, "notes": ["A learned potential took the relaxation's first steps, and DFT finished it. No distortion of lower symmetry was looked for, except any that an order of spins or orbitals brings, so the crystal may be unstable against one.", "The hull is built from a list of measured and predicted phases of these elements, in the same method. Most of those were relaxed by a learned potential and then loosely by DFT, which in a few left the potential's cell as it was.", "In our tests the cohesive energies of 22 transition metals missed by 0.4 eV per atom on average, and a compound carries its elements' errors in proportion.", "The states at the Fermi level are averaged over about 0.1 eV.", "A label such as Ga1 counts that element's sites, in the structure's order.", "The formation energy is relative to ω-Zr (lower in r²SCAN than its usual form), α-Ga and fcc Al."], "values": {"formation_energy_eV_per_atom": -0.488, "energy_above_hull_meV_per_atom": 61, "cohesive_energy_eV_per_atom": 4.32, "band_gap_eV": 0.0, "states_at_fermi_level_per_eV_per_atom": 0.45, "unenhanced_sommerfeld_coefficient_mJ_per_K2_per_mol_of_atoms": 1.06, "density_g_per_cm3": 5.78, "volume_Å3_per_atom": 16.98, "magnetic_order": "none", "dimensions_of_bonding": 3, "is_polar": false, "nearest_neighbours_Å": {"Ga–Al": 2.83, "Zr–Ga": 2.85, "Zr–Al": 2.87}, "neighbours": {"Zr": "6 Ga (2 at 2.85 and 4 at 2.87 Å) and 6 Al (2 at 2.87, 2 at 2.92 and 2 at 2.93 Å) [cuboctahedron]", "Ga1": "4 Zr at 2.85 Å, 4 Al at 2.87 Å and 4 Ga at 2.96 Å [cuboctahedron]", "Ga2": "6 Al (2 at 2.83, 2 at 2.84 and 2 at 2.95 Å), 4 Zr at 2.87 Å and 2 Ga at 2.96 Å [cuboctahedron]", "Al1": "4 Ga at 2.84 Å, 4 Al at 2.87 Å and 4 Zr at 2.92 Å [cuboctahedron]", "Al2": "4 Zr at 2.87 Å and 8 Ga (4 at 2.87 and 4 at 2.95 Å) [cuboctahedron]", "Al3": "4 Ga at 2.83 Å, 4 Al at 2.87 Å and 4 Zr at 2.93 Å [cuboctahedron]"}, "lowest_mixture_of_other_formulas": [{"formula": "ZrGa2Al", "space_group": "I4/mmm", "share_of_atoms": 0.75, "formation_energy_eV_per_atom": -0.557, "structure_is_from": "our own calculations"}, {"formula": "ZrAl3", "space_group": "I4/mmm", "share_of_atoms": 0.25, "formation_energy_eV_per_atom": -0.525, "structure_is_from": "the Materials Project"}], "energy_above_that_mixture_meV_per_atom": 61}, "structure": {"cell": {"a": 4.039, "b": 4.075, "c": 8.255}, "sites": [["Zr", "2q", 0, 0, 0.2442], ["Ga", "1b", 0.5, 0, 0], ["Ga", "2t", 0.5, 0.5, 0.2606], ["Al", "1d", 0.5, 0, 0.5], ["Al", "1e", 0, 0.5, 0], ["Al", "1g", 0, 0.5, 0.5]], "relaxed_in": "r²SCAN", "before_relaxation": {"source": "a calculated one from the Alexandria database", "space_group": "Pmmm", "cell": {"a": 4.076, "b": 4.11, "c": 8.292}, "sites": [["Zr", "2q", 0, 0, 0.2473], ["Ga", "1b", 0.5, 0, 0], ["Ga", "2t", 0.5, 0.5, 0.2566], ["Al", "1d", 0.5, 0, 0.5], ["Al", "1e", 0, 0.5, 0], ["Al", "1g", 0, 0.5, 0.5]]}}, "notes_on_the_results": {"notes": ["Another structure of this formula, one from our own calculations in space group I4mm, lies 60 meV per atom below the crystal. That structure has a formation energy of −0.548 eV per atom and 17.1 Å³ per atom, and is listed with 8 atoms in its primitive cell. On its own mesh of k-points, that structure's gap is zero in r²SCAN.", "No lower state came from starting with parallel or opposed spins."]}, "run_times": {"relaxation_and_ground_state": ["The learned potential PET-MAD, first guess at the structure, which DFT may not use (8 atoms): 12 s on 4 vCPUs (AMD EPYC).", "r²SCAN single point, 8 runs (8 atoms): from 6 s (294 k-points, light settings) to 17 s (216 k-points, spin-polarised, light settings) on 4 vCPUs (AMD EPYC), summing to 85 s.", "r²SCAN single point, 4 runs (16 atoms, spin-polarised, light settings): from 6 s (108 k-points) to 9 s (147 k-points) on 16 vCPUs (AMD EPYC), summing to 30 s.", "r²SCAN relaxation (8 atoms, 294 k-points, 5 steps): 8 s on 16 vCPUs (AMD EPYC).", "r²SCAN single point with band energies (8 atoms, 320 k-points, bands at 290 k-points): 9 s on 16 vCPUs (AMD EPYC).", "Together these used 19 vCPU-minutes."]}}